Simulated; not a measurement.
{"property": "formation energy and charge levels of a defect in a 2D semiconductor or insulator", "host": "monolayer GaSe (GaSe type)", "formula": "GaSe", "defect": "Be on a site of Ga", "symbol": "Be_Ga", "series": ["Atoms on a site of Ga, in monolayer GaSe, with what is put in changing", "Monolayers with Be on the site of a cation, with the host changing"], "method": "Plane-wave PAW DFT in our DFT code, on a free-standing monolayer that repeats only in its plane, with no symmetry and no vibrations. r²SCAN+rVV10 made 61 rough relaxations in a cell of 48 sites at one k-point, from different sites, remade bonds, random moves and net spins, and from the lowest neutral shapes among 120 relaxations in a learned potential. The search had no starts from the learned potential PET-MAD. In 3,051 other cases its starts gave a neutral form over 0.1 eV (4% of a typical gap) below the other first starts' in 1.0%, and such a form of another defect in 2.4%. That test covered only neutral states. r²SCAN+rVV10 relaxed the lowest few at each charge in the main cell of 144 sites at Γ, and HSE06, which has no dispersion here, relaxed the lowest few of those, and each charge's shape at the next. r²SCAN+rVV10 also tried HSE06's lowest. rev-vdW-DF2 relaxed only r²SCAN+rVV10's lowest, or failing that HSE06's. Each of these three functionals has its own lattice, which is held. Forces were brought under 0.025 eV/Å. The charges from −2 to +2 were tried. The screened hybrid is a single point on HSE06's structure. It is r²SCAN with a share of exact exchange that follows the sheet's calculated screening, from 13% at short range to 100% at long range. Spin–orbit coupling is only in the values that name it, which are single points with any moment along the normal. Each listed charge's lowest state in the main cell was tested by our DFT code's search for lower electronic states. A charged cell is corrected to a lone defect by our own form of the dielectric-slab correction (after Komsa and others, Phys. Rev. X 4, 031044), with r²SCAN+rVV10's static polarisabilities and the far atoms' potentials.", "lab_check_and_known_error": "This kind missed its lab check for levels, sites and ionisation energies, and passed it for the type of doping. The levels were measured by tunnelling in Mo and W dichalcogenides on substrates, while these sheets are free, and are themselves uncertain by 0.1 to 0.35 eV. With spin–orbit shifts added, HSE06's one-electron levels missed 21 measured depths by 0.30 eV on average (14% of the gap, against a mark of 10%), mostly by being shallower, and ordered 87% of clearly different pairs rightly. Its charge transition levels missed 12 by 0.29 eV (15%), the screened hybrid's by 0.27 (14%), and both ordered only 55% rightly. HSE06 had the measured type of doping in 24 of 26 cases, and the site, shape or spin in 10 of 14, some of them measured on thicker crystals, and two hosts' ionisation energies missed by 3% on average. Before doubtful measurements were set aside those were 25 of 29, 10 of 15 and, for three hosts, 6%. No formation energy was checked against a measurement. In r²SCAN+rVV10, and mostly in Mo and W dichalcogenides, a cell about twice as large moved formation energies and levels by 0.02 eV on average (under 1% of the mean energy or gap), though a shallow carrier's can move by 0.2. In that functional VASP repeated 49 formation energies to 0.02 eV on average (0.7% of their mean size), and 99 levels to under 0.01 eV (0.3% of the gap). In 59 cases from across this kind, a search with three times the starts found an HSE06 state that was over 0.1 eV lower (4% of a typical gap) at 10 of 195 charges, by up to 0.85 eV, though at none in a Mo or W dichalcogenide.", "definitions": "A defect counts as named while its guests stay near their sites and no other atom leaves its own by most of a bond. Other defects of the same atoms, such as swaps, weren't searched in full. Charge transition levels are thermodynamic, between the lowest shapes and spins found at each charge, and include the weakly screened energy of charging a sheet in vacuum. Of the band gaps, only the screened hybrid's and G₀W₀'s have that energy too, so a level just beyond another method's edge (a negative depth) can be inside a free sheet's gap. The screened hybrid's depths can be a few tenths of an eV too large, as its gap is mostly wider than G₀W₀'s and lacks spin–orbit coupling. A substrate or a dielectric would narrow the gap, and make donors and acceptors shallower. A carrier spreads over the cell if its mean weight on the outer half of the atoms is over 60% of that on all. A charge that is only such a carrier isn't counted, and a method that doesn't hold a charge has no value for its levels. A defect that is positive at mid-gap acts as a donor, and one that is negative as an acceptor, while a neutral one may still be a deep trap. There two charges are given where a level lies within 0.1 eV, and a neutral defect's spread carrier counts as given up. The screening length is 2π times the in-plane polarisability. One-electron levels are Kohn–Sham eigenvalues above that method's valence band, aligned by the far atoms with no charge correction. They're among the ten bands on either side of the last filled one, less those that spread over the cell. Without spin or spin–orbit coupling each holds two electrons. HSE06's solid reservoirs have r²SCAN+rVV10's cells, which are scaled to its own minimum unless they hold layers, chains or molecules. In a limit that is rich in one of the host's elements, the monolayer sets the other's, and no further compound is considered. A method in which the monolayer is unstable against its elements has no such limits. Heights count from the bent sheet, and nearest atoms are in Å from the defect's middle, with z along the normal. Moments are Hirshfeld's. A small v is a vacancy.", "notes": ["Be_Ga(+1) is counted, in r²SCAN+rVV10 and the runs that start from it, with another shape. There: One Se lies 1.28 Å inwards and 0.58 Å sideways from a site of Se, with 1 Be at 2.15 Å and 3 Ga at 2.58 and 2.64 (×2) Å. One Be lies 0.79 Å outwards and 0.31 Å sideways from a site of Ga, with 3 Se at 2.13 (×2) and 2.15 Å. From it, that site's other neighbours are 1 Ga at 3.37 Å. Those two sites are 2.46 Å apart. The sheet bends by 0.3 Å across the cell.", "At the charge +2, r²SCAN+rVV10 didn't hold a further hole at the defect.", "At the charge -2, r²SCAN+rVV10 didn't hold a further electron at the defect."], "host_values": {"lattice_constants_Å": {"HSE06": [3.776], "r²SCAN+rVV10": [3.751], "rev-vdW-DF2": [3.793]}, "bonds_in_HSE06_Å": {"Ga–Ga": [2.46], "Ga–Se": [2.47]}, "band_gap_eV": {"HSE06": 2.85, "screened hybrid": 3.74, "r²SCAN+rVV10": 2.59, "rev-vdW-DF2": 1.86, "r²SCAN+rVV10 with spin–orbit coupling": 2.57, "G₀W₀ from r²SCAN, on HSE06's structure": 3.68}, "valence_band_from_the_vacuum_eV": {"HSE06": -6.31, "screened hybrid": -6.79, "r²SCAN+rVV10": -6.08, "rev-vdW-DF2": -6.02, "r²SCAN+rVV10 with spin–orbit coupling": -6.06}, "static_screening_length_in_r²SCAN+rVV10_Å": 37.5, "carriers_trapped_by_the_perfect_sheet": {"about": "In the same cells and methods, the sheet with no defect was searched for a pair of holes or of electrons that traps itself, from joined atoms and broken bonds, and in HSE06 for a single carrier, from a few distortions. A positive depth means that they are lower trapped than in the band, and a negative one that the state is metastable. No barrier to trapping was calculated, and none of this was checked against a measurement.", "states": [{"carriers": "two electrons", "structure_in_HSE06": "One Ga lies 0.44 Å inwards and 0.91 Å sideways from a site of Ga, with 2 Ga at 2.42 and 2.65 Å and 2 Se at 2.49 Å. From it, that site's other neighbours are 1 Se at 3.48 Å. One Ga lies 0.45 Å inwards and 0.92 Å sideways from a site of Ga, with 2 Ga at 2.42 and 2.65 Å and 2 Se at 2.48 and 2.50 Å. From it, that site's other neighbours are 1 Se at 3.50 Å. Those two sites are 4.51 Å apart.", "transition": "(0/-2)", "below_the_conduction_band_eV": {"HSE06": -0.55, "screened hybrid": -0.11, "r²SCAN+rVV10": -0.57}}, {"carriers": "a hole", "structure_in_HSE06": "No bond is made or broken. The largest moment is 0.08 μB, on Se.", "transition": "(+1/0)", "above_the_valence_band_eV": {"HSE06": -0.27, "screened hybrid": 0.17}}, {"carriers": "two holes", "structure_in_HSE06": "Of the host's atoms, these have drawn apart: Ga–Ga from 2.46 to 4.26 Å.", "transition": "(+2/0)", "above_the_valence_band_eV": {"HSE06": -0.57, "screened hybrid": -0.21, "r²SCAN+rVV10": -0.91}}]}, "formation_energy_eV_per_formula_unit": {"HSE06": -1.42, "r²SCAN+rVV10": -1.26, "rev-vdW-DF2": -1.06}}, "formation_energy_when_neutral_eV": {"from hcp Be and solid Ga (Cmce)": {"HSE06": 0.98, "r²SCAN+rVV10": 0.88, "rev-vdW-DF2": 0.77}, "on the two limits": "They are lower bounds, since a guest's own compounds with the host's elements may form first, which can raise them by several eV.", "Ga-rich, with Be from hcp Be": {"HSE06": 0.98, "r²SCAN+rVV10": 0.88, "rev-vdW-DF2": 0.77}, "Se-rich, with Be from hcp Be": {"HSE06": -0.44, "r²SCAN+rVV10": -0.38, "rev-vdW-DF2": -0.29}}, "charge_with_the_Fermi_level_at_mid_gap": {"HSE06": "-1", "screened hybrid": "-1", "r²SCAN+rVV10": "-1", "rev-vdW-DF2": "-1"}, "charges_stable_within_the_gap": {"HSE06": [1, 0, -1], "screened hybrid": [1, 0, -1]}, "charge_transition_levels": [{"transition": "(+1/0)", "caution": "Some of these results are doubtful; see the notes after them.", "from_the_vacuum_eV": {"HSE06": -5.63, "screened hybrid": -5.79, "r²SCAN+rVV10": -5.8, "rev-vdW-DF2": -5.82, "r²SCAN+rVV10 with spin–orbit coupling": -5.8}, "above_the_valence_band_eV": {"HSE06": 0.68, "screened hybrid": 1.01, "r²SCAN+rVV10": 0.28, "rev-vdW-DF2": 0.2, "r²SCAN+rVV10 with spin–orbit coupling": 0.25}, "below_the_conduction_band_eV": {"HSE06": 2.17, "screened hybrid": 2.73, "r²SCAN+rVV10": 2.31, "rev-vdW-DF2": 1.66, "r²SCAN+rVV10 with spin–orbit coupling": 2.32}, "notes_on_the_results": {"caution": ["At the charge +1, r²SCAN+rVV10 has another shape or spin than HSE06, and rev-vdW-DF2 starts from that."]}}, {"transition": "(0/-1)", "from_the_vacuum_eV": {"HSE06": -5.19, "screened hybrid": -5.2, "r²SCAN+rVV10": -5.15, "rev-vdW-DF2": -5.23, "r²SCAN+rVV10 with spin–orbit coupling": -5.14}, "above_the_valence_band_eV": {"HSE06": 1.12, "screened hybrid": 1.6, "r²SCAN+rVV10": 0.93, "rev-vdW-DF2": 0.79, "r²SCAN+rVV10 with spin–orbit coupling": 0.91}, "below_the_conduction_band_eV": {"HSE06": 1.72, "screened hybrid": 2.14, "r²SCAN+rVV10": 1.66, "rev-vdW-DF2": 1.08, "r²SCAN+rVV10 with spin–orbit coupling": 1.66}}], "agreement_of_the_methods": "HSE06, r²SCAN+rVV10 and rev-vdW-DF2 agree on the sign of the formation energy from the elements, and span 0.21 eV, or 21% of the largest. HSE06, screened hybrid, r²SCAN+rVV10 and rev-vdW-DF2 agree on its charge at mid-gap. From the vacuum, the 4 functionals' (+1/0) levels span 0.19 eV, or 7% of HSE06's gap. From the vacuum, the 4 functionals' (0/-1) levels span 0.08 eV, or 3% of HSE06's gap.", "states": [{"charge": 1, "method": "HSE06", "net_spin_μB": 0, "structure": "One Be lies 0.87 Å outwards from a site of Ga, with 3 Se at 2.15 Å. From it, that site's other neighbours are 1 Ga at 4.11 Å.", "Bader_charges_e": ["Be +1.61"], "one_electron_levels_in_the_gap_eV": {"HSE06": ["2.42: empty, 49% on Ga, 43% on Se, 8% on Be", "2.64: empty, 54% on Ga, 45% on Se"], "r²SCAN+rVV10 with spin–orbit coupling": ["2.06 (×2): empty", "2.40 (×2): empty", "2.51 (×4): empty"]}, "charge_correction_eV": 0.74, "nearest_atoms": ["Be 0.00 0.00 2.01", "Se 0.00 2.13 2.29", "Se 1.84 -1.06 2.29", "Se -1.84 -1.06 2.29", "Ga 0.00 0.00 -2.11", "Ga -1.92 3.25 1.24", "Ga 1.86 -3.29 1.24", "Ga 3.77 0.04 1.24", "Ga 1.92 3.25 1.24", "Ga -1.85 -3.29 1.24", "Ga -3.77 0.04 1.24"], "next_states_found": [{"higher_by_eV": {"HSE06": 0.04}, "net_spin_μB": 0, "structure": "One Se lies 1.30 Å inwards and 0.61 Å sideways from a site of Se, with 1 Be at 2.15 Å and 3 Ga at 2.58 and 2.67 (×2) Å. One Be lies 0.78 Å outwards and 0.31 Å sideways from a site of Ga, with 3 Se at 2.13 (×2) and 2.15 Å. From it, that site's other neighbours are 1 Ga at 3.40 Å. Those two sites are 2.46 Å apart. The sheet bends by 0.3 Å across the cell."}]}, {"charge": 0, "method": "HSE06", "net_spin_μB": 1, "structure": "One Be lies 0.28 Å outwards from a site of Ga, with 3 Se at 2.20 Å and 1 Ga at 2.61 Å.", "largest_moments_μB": ["Ga 0.30", "Be 0.12", "Se 0.10", "Se 0.10", "Se 0.10", "Se 0.07", "Se 0.07"], "Bader_charges_e": ["Be +1.53"], "one_electron_levels_in_the_gap_eV": {"HSE06": ["0.26: up, filled, 62% on Se, 31% on Ga, 7% on Be", "0.01 (×2): down, filled, 64% on Se, 36% on Ga", "1.30: down, empty, 51% on Se, 36% on Ga, 14% on Be"], "r²SCAN+rVV10 with spin–orbit coupling": ["0.24: filled", "0.84: empty"]}, "nearest_atoms": ["Be 0.00 0.00 1.50", "Se 0.00 2.08 2.22", "Se 1.80 -1.04 2.22", "Se -1.80 -1.04 2.22", "Ga 0.00 0.00 -1.11", "Ga -1.91 3.26 1.22", "Ga -1.87 -3.28 1.22", "Ga 1.87 -3.28 1.22", "Ga 3.77 0.02 1.22", "Ga 1.91 3.26 1.22", "Ga -3.77 0.02 1.22"]}, {"charge": -1, "method": "HSE06", "net_spin_μB": 0, "structure": "One Be lies 0.15 Å outwards from a site of Ga, with 3 Se at 2.27 Å and 1 Ga at 2.31 Å.", "Bader_charges_e": ["Be +1.55"], "one_electron_levels_in_the_gap_eV": {"HSE06": ["0.10 (×2): filled, 64% on Se, 36% on Ga", "0.43: filled, 60% on Se, 30% on Ga, 10% on Be"], "r²SCAN+rVV10 with spin–orbit coupling": ["0.09 (×4): filled", "0.43 (×2): filled"]}, "charge_correction_eV": 0.74, "nearest_atoms": ["Be 0.00 0.00 1.38", "Ga 0.00 0.00 -0.93", "Se 0.00 2.07 2.33", "Se -1.79 -1.03 2.32", "Se 1.79 -1.04 2.32", "Ga 1.84 3.21 1.21", "Ga -1.85 3.21 1.22", "Ga -1.86 -3.21 1.22", "Ga 3.71 -0.01 1.22", "Ga -3.71 -0.01 1.22", "Ga 1.86 -3.21 1.22"]}], "run_times": ["r²SCAN+rVV10 single point in our DFT code (48 atoms): 17 s on 4 vCPUs (AMD EPYC).", "r²SCAN+rVV10 rough relaxations of the search, up to eight in turn, in our DFT code, 16 runs (48 atoms): 49 to 2,399 s each on 4 vCPUs (AMD EPYC 9755).", "relaxations with a learned potential, and not DFT (48 atoms): 2 s on one shared H100.", "r²SCAN+rVV10 single point in our DFT code, 5 runs (144 atoms): 64 to 332 s each on 16 vCPUs (AMD EPYC, AMD EPYC 9755).", "r²SCAN+rVV10 relaxation in our DFT code, 6 runs (144 atoms): 190 to 600 s each on 16 vCPUs (AMD EPYC 9755, Intel Xeon 6975P-C, Intel Xeon Platinum 8488C).", "HSE06 single point in our DFT code (144 atoms): 14 s on one H200.", "HSE06 relaxation in our DFT code, 8 runs (144 atoms): 15 to 29 s each on one H100.", "HSE06 search for a lower electronic state in our DFT code, 4 runs (144 atoms): 51 to 56 s each on one H100.", "r²SCAN+rVV10 search for a lower electronic state in our DFT code, 4 runs (144 atoms): 417 to 678 s each on 16 vCPUs (AMD EPYC 9755).", "screened hybrid single point in our DFT code (144 atoms): 48 s on one H200.", "screened hybrid single point with a search for a lower electronic state in our DFT code, 3 runs (144 atoms): 62 to 147 s each on one H100.", "rev-vdW-DF2 single point in our DFT code (144 atoms): 47 s on 16 vCPUs (AMD EPYC).", "rev-vdW-DF2 relaxation with a search for a lower electronic state in our DFT code, 3 runs (144 atoms): 200 to 441 s each on 16 vCPUs (AMD EPYC 9755, Intel Xeon 6975P-C).", "r²SCAN+rVV10 spin–orbit single point in our DFT code (144 atoms): 16 s on one H200.", "r²SCAN+rVV10 spin–orbit single point with a search for a lower electronic state in our DFT code, 3 runs (144 atoms): 16 to 45 s each on one H100."]}